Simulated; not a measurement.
{"formula": "Ta4W3Fe", "space_group": "Pmmm", "property": "surface energy and work function", "of": {"face": "(0 0 1)", "terminations": ["TaFe, with TaW at 2.19 Å beneath it as cut", "TaW, with TaW at 2.30 Å and TaW at 4.60 Å beneath it as cut"]}, "method": {"name": "r²SCAN on a slab", "program": "dft", "known_error": "In our r²SCAN tests on four faces of Fe and Ni, work functions were 0.25 to 1.0 eV too low, and Fe's mean surface energy matched measurement; other magnets' are untested."}, "notes": ["The slab was started in the crystal's magnetic order, and no other was tried at the face.", "The surface stress is rough: in our test on one face of a metal, it went from 0.8 to 1.9 N/m with the mesh and the thickness.", "The moments are sizes, for each element's outermost atoms, however deep those lie. Each is within a sphere whose radius is about 0.4 of its atom's shortest bond, so a change in that bond at the face changes the value by that alone.", "The cut breaks 13.8 Ta–Fe (2.70 Å), 13.8 Ta–Ta (3.13 Å), 13.8 Ta–W (2.73 Å) and 13.8 W–Fe (3.15 Å) bonds per nm², for the two new faces together.", "The slab's two sides differ, so its energy and stress are their means, and any pair of numbers is in the order of the terminations.", "The slab is bare and stoichiometric. A learned potential (PET-OMat) chose its cut and starting positions, from which r²SCAN relaxed it, with its middle held. A reconstruction may have been missed, and no other thickness was tried.", "The values leave out spin–orbit coupling.", "The remaining notes are on the crystal's structure and ground state.", "r²SCAN puts the magnetic metals Cr, Fe and Co too low in energy beside many of their compounds, so one that has been made can seem unstable, most of all where that element is among its competing phases.", "r²SCAN can give a metal moments that are too large, or that the real one lacks, and can choose the wrong order."], "structure": {"cell": {"a": 3.209, "b": 4.514, "c": 8.974}, "sites": [["Ta", "1a", 0, 0, 0], ["Ta", "1c", 0, 0, 0.5], ["Ta", "2r", 0, 0.5, 0.2578], ["W", "1f", 0.5, 0.5, 0], ["W", "2s", 0.5, 0, 0.2544], ["Fe", "1h", 0.5, 0.5, 0.5]], "relaxed_in": "r²SCAN", "starting_structure": "a calculated one from the Alexandria database", "slab": {"atoms": 16, "thickness_A": 17.9, "surface_cell": {"a": 3.21, "b": 4.51, "gamma": 90.0}}}, "values": {"mean_surface_energy_J_per_m2": 2.81, "work_function_eV": [4.45, 4.87], "mean_tensile_surface_stress_averaged_over_directions_N_per_m": 3.4, "outer_atoms_move_out_from_slab_middle_A": [{"Ta": -0.01, "Fe": -0.1}, {"W": -0.03, "Ta": -0.06}], "moment_within_spheres_of_topmost_atoms_μB": [{"Fe": 2.54}, {"Fe": 1.55}], "their_moment_within_spheres_in_the_crystal_μB": [{"Fe": 1.59}, {"Fe": 1.59}]}, "ground_state": {"method": "r²SCAN", "program": "dft", "energy_above_hull_meV_per_atom": 42, "magnetic_order": "antiferromagnetic"}, "run_times": {"this_property": ["The learned potential PET-OMat, first guess at the structure, which DFT may not use (16 atoms): 9 s on 4 vCPUs (Intel Xeon).", "The learned potential PET-OMat, screening and relaxations of candidate slabs, 3 runs (at most 96 atoms): from 33 s (1 face) to 2.2 min (12 faces) on 16 vCPUs, summing to 3.4 min.", "r²SCAN relaxation in a fixed cell, 4 runs (spin-polarised, cell with vacuum): from 35 s (16 atoms, 96 k-points, 5 steps) to 6.3 min (48 atoms, 24 k-points, 9 steps) on 16 vCPUs, summing to 17 min.", "r²SCAN single point, 7 runs (spin-polarised): from 52 s (16 atoms, 867 k-points) to 3.8 min (48 atoms, 68 k-points, cell with vacuum) on 16 vCPUs, summing to 15 min.", "Together these used 9.5 vCPU-hours.", "These runs were for 4 cuts of its faces together."]}}